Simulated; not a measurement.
{"formula": "AlTaO4", "space_group": "C2/m", "property": "point defect", "of": {"defect": "O vacancy", "site": ["O", "4i", 0.1413, 0, 0.026]}, "method": {"name": "DD-RSH-CAM supercell at one k-point, with the atoms held where r²SCAN left them after a search in PBEsol, and corrected for its size", "program": "VASP 6.6.1, with our DFT code for the band gap and the permittivities, and pydefect 0.10.1 for the correction", "known_error": "Seven anion vacancies' levels were 0.2 eV from measured ones on average."}, "notes": ["The remaining notes are on the crystal's structure and ground state.", "A real form can lie above another if it is made at high pressure or temperature. DFT can also misrank two forms, as r²SCAN puts rutile above anatase, and hcp Co above bcc.", "In a wide-gap oxide of Ti, V, Nb, Ta, Mo or W, the gap in r²SCAN is typically 0 to 15% below the measured edge of absorption, by our tests."], "caution": "Some of these results are doubtful; see the notes after them.", "structure": {"cell": {"a": 12.131, "b": 3.779, "c": 6.457, "beta": 107.69}, "sites": [["Al", "4i", 0.2009, 0, 0.3208], ["Ta", "4i", 0.1057, 0, 0.7334], ["O", "4i", 0.0576, 0, 0.3646], ["O", "4i", 0.1413, 0, 0.026], ["O", "4i", 0.2623, 0, 0.642], ["O", "4i", 0.3585, 0, 0.2974]], "relaxed_in": "r²SCAN", "starting_structure": "a measured one from the Crystallography Open Database"}, "values": {"host_band_gap_eV": 7.47, "stable_charges": [2, 1, 0, -1], "further_charges_may_be_stable": true, "transition_levels": [{"charges": "+2/+1", "above_valence_band_eV": 5.19, "below_conduction_band_eV": 2.28}, {"charges": "+1/0", "above_valence_band_eV": 5.48, "below_conduction_band_eV": 1.99}, {"charges": "0/-1", "above_valence_band_eV": 6.14, "below_conduction_band_eV": 1.33}]}, "ground_state": {"method": "r²SCAN", "program": "our DFT code", "energy_above_hull_meV_per_atom": 7, "magnetic_order": "none"}, "notes_on_the_results": {"notes": ["Charges from +2 to −2 were calculated, in a supercell of 96 atoms whose images lie 9.9 Å apart. There, at one mean-value k-point, away from Γ, VASP relaxed 14 defect structures with PBEsol, and then, with r²SCAN, the best at each charge that the defect held. A relaxation stops, often at its first step in the second functional, once it is predicted to gain under 4 meV more in the first or 8 meV in the second, and that gain is counted. One that runs out of steps may have up to 50 meV left. The size correction (after Kumagai and Oba) uses a static permittivity of 9.0 to 13.3 by axis. Of three sites it is on the one that is lowest at a charge of +2, by 0.09 and 0.92 eV in PBEsol. Its other charges were started only there, and on another site its levels may differ. Of the four sites that O has, only three were calculated.", "VASP then ran DD-RSH-CAM on five of the defect's structures and on the perfect cell, with the atoms held. Those are the states that were stable in r²SCAN or might become so, and the hybrid hasn't tested any other charge. The valence-band top is the perfect cell's highest level, moved by r²SCAN's step from its k-point to the true top, and the gap of 7.5 eV is DD-RSH-CAM's by our DFT code. These values leave out spin–orbit coupling, which hardly changes the ground state's gap. DD-RSH-CAM's share of exact exchange falls from 100% at short range to 27% at long range, which is the inverse of the crystal's electronic permittivity, and is half way between at 0.3 Å. Where a band edge is made of d levels whose shell isn't full, DD-RSH-CAM's gap can be far too wide: by 1 to 3 eV in the monoxides from MnO to NiO (Liu et al., 2020, J. Phys.: Condens. Matter 32, 015502). In our tests it is 0.7 eV too wide in TiO₂, whose shell is empty, and in LiCoO₂, whose cobalt has no moment, it is 6.5 eV where HSE06 gives 4.2.", "As the Fermi level rises through the gap, the defect's charge seems to go from +2 to +1, then 0, then −1. (+2/+1) lies 5.19 eV above the valence-band top and 2.28 eV below the conduction-band bottom. (+1/0) lies 5.48 eV above the valence-band top and 1.99 eV below the conduction-band bottom. (0/−1) lies 6.14 eV above the valence-band top and 1.33 eV below the conduction-band bottom.", "Counting from the valence-band top, the study from r²SCAN's energies, in HSE06's gap of 5.7 eV, has (+2/+1) at 3.87 eV; (+1/0) at 4.20 eV; (0/−1) at 5.10 eV. That puts (+2/+1) 1.88 eV, (+1/0) 1.55 eV and (0/−1) 0.65 eV below HSE06's conduction-band bottom.", "At a charge of +2, its nearest Ta (at first 1.81 Å away) moves about 0.4 Å outwards, and its nearest Al (at first 1.82 Å away) moves about 0.3 Å outwards. At a charge of +1, with one unpaired electron and 67% of the atoms' spin on one Ta, its nearest Ta (at first 1.81 Å away) moves about 0.1 Å outwards, and its nearest Al (at first 1.82 Å away) moves about 0.1 Å outwards. At a charge of 0, its nearest Ta (at first 1.81 Å away) moves about 0.15 Å inwards, and its nearest Al (at first 1.82 Å away) moves about 0.35 Å inwards. At a charge of −1, with one unpaired electron and 81% of the atoms' spin on one Ta, its nearest Ta (at first 1.81 Å away) moves about 0.15 Å inwards, and its nearest Al (at first 1.82 Å away) moves about 0.55 Å inwards.", "At a charge of −1, DD-RSH-CAM leaves a force of 1.1 eV/Å, net of any in the perfect cell, on an atom, so that state might gain up to some tenths of an eV by relaxing.", "The study in r²SCAN has these doubts, which the hybrid hasn't tested. A separate search, for the crystal's neutral vacancies, which our DFT code relaxed from a learned potential's guesses, found this defect lower, with a formation energy at the valence-band top of 2.11 eV at a charge of 0, though perhaps on another site. So a stable charge or a level may be missing or wrong here.", "The remaining notes are on the crystal's structure and ground state.", "The crystal lies 7 meV per atom above another structure of this formula, a measured one (COD 9004254) in space group Pbcn."]}, "run_times": {"this_property": ["Our DFT code, r²SCAN DFPT permittivity and Born charges with their ground state (12 atoms, 72 k-points, further k-points of its own for the field's response): 6 s on 16 vCPUs (AMD EPYC).", "Our DFT code, RPA@r²SCAN dielectric matrix at one q-point with its ground state (12 atoms, 6 k-points, 1,265 empty bands, 150 eV screening cutoff): 18 s on 16 vCPUs (AMD EPYC).", "Our DFT code, DD-RSH-CAM single point (12 atoms, 36 k-points): 22 s on 16 vCPUs (AMD EPYC).", "Our DFT code, DD-RSH-CAM's screened stand-in single point with band energies (12 atoms, 36 k-points, bands at 7 k-points): 50 s on 16 vCPUs (AMD EPYC).", "Our DFT code, r²SCAN single point (12 atoms, 72 k-points): 5 s on 4 vCPUs (Intel Xeon Platinum 8375C).", "Our DFT code, HSE06 single point with band energies (12 atoms, 36 k-points, bands at 7 k-points): 35 s on 16 vCPUs (AMD EPYC).", "Our DFT code, r²SCAN single point with band energies (12 atoms, 128 k-points, bands at 4 k-points): 8 s on 4 vCPUs (AMD EPYC).", "Our DFT code, r²SCAN DFPT Γ-point phonons, permittivity and Born charges with their ground state (12 atoms, 72 k-points, further k-points of its own for the field's response): 15 s on 16 vCPUs (AMD EPYC).", "pydefect, finite-size charge corrections, 19 runs: 2 to 4 s each on 4 vCPUs, summing to 51 s.", "Its runs, timed or not, include those on the perfect crystal, and the semilocal search for the defect's structures."]}}